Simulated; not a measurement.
{"formula": "SrPbO3", "space_group": "Pnma", "property": "relaxed structure and ground state", "method": {"name": "MS2", "program": "VASP 6.6.1", "in_general": "The crystal is relaxed with density functional theory in VASP, a plane-wave PAW code, using MS2, a meta-GGA functional, with spin. DFT starts from a learned potential's guess (PET-MAD or PET-OMat) where that lies near the starting structure, and from the starting structure too where the guess goes far. A few collinear magnetic orders are tried wherever a moment survives, and the relaxation keeps the starting symmetry unless such an order lowers it. All this is at 0 K, for perfectly ordered crystals, without zero-point energy, spin–orbit coupling, a Hubbard U or long-range dispersion forces. VASP gives the energies, forces and stresses, and our own optimiser moves the atoms and the cell, with the stress corrected for the finite cutoff. In our tests, runs on one structure settled in states up to 0.17 eV per atom apart, and volumes were up to 8% too small."}, "values": {"volume_Å3_per_atom": 14.81, "density_g_per_cm3": 7.69, "formation_energy_eV_per_atom": -1.783, "band_gap_eV": 0.72, "least_direct_gap_eV": 0.72, "magnetic_order": "none"}, "structure": {"cell": {"a": 6.034, "b": 8.353, "c": 5.875}, "sites": [["Sr", "4c", 0.052, 0.25, 0.4858], ["Pb", "4a", 0, 0, 0], ["O", "4c", 0.4615, 0.25, 0.5995], ["O", "8d", 0.2051, 0.5525, 0.7018]], "relaxed_in": "MS2", "starting_structure": "a measured one from the Crystallography Open Database", "before_relaxation": {"space_group": "Pnma", "cell": {"a": 5.964, "b": 8.32, "c": 5.86}, "sites": [["Sr", "4c", 0.0453, 0.25, 0.4879], ["Pb", "4a", 0, 0, 0], ["O", "4c", 0.4654, 0.25, 0.6129], ["O", "8d", 0.204, 0.553, 0.7046]]}}, "measured": ["Measured at an unlisted temperature: a = 5.964 Å, b = 8.320 Å and c = 5.860 Å (Zeitschrift für Naturforschung B 30, 277, 1975; COD 2002889). The relaxed volume is 1.8% larger. In the measured cell, the relaxed fractional coordinates put every atom within 0.09 Å of its measured place."], "notes_on_the_results": {"notes": ["Relaxed SrPbO₃: space group Pnma, 20 atoms in the primitive cell, 14.81 Å³ per atom, 7.69 g/cm³", "Neighbours: Sr has 8 O at 2.50 to 2.97 Å [1 more O at 3.48 Å]. Pb has 6 O (4 at 2.18 and 2 at 2.19 Å) [PbO₆ octahedron]. O1 has 2 Pb at 2.18 Å (146° apart) and 2 Sr at 2.50 and 2.56 Å. O2 has 2 Pb at 2.18 and 2.19 Å (149° apart) and 3 Sr (1 at 2.52, 1 at 2.77 and 1 at 2.97 Å). The shortest Sr–Pb distance is 3.42 Å.", "Formation energy: −1.783 eV per atom, from fcc Sr (space group Fm-3m), fcc Pb (space group Fm-3m) and O₂ molecules.", "Magnetism: no moments survive from a start with parallel spins.", "Band gap (MS2): 0.72 eV, direct, at Γ."]}, "run_times": {"this_calculation": ["VASP, MS2 single point, 2 runs (20 atoms): 8.7 min (3×3×3 k-mesh, spin-polarised, light settings) and 10 min (72 k-points) on 4 vCPUs (AMD EPYC).", "The learned potential PET-OMat, finite-difference Hessian to precondition DFT's relaxation (20 atoms): 12 s on 4 vCPUs (AMD EPYC).", "VASP, MS2 relaxation (20 atoms, 36 k-points, 3 steps): 8.6 min on 16 vCPUs (AMD EPYC).", "VASP, MS2 single point with band energies (20 atoms, 72 k-points, bands at 121 k-points): 16 min on 16 vCPUs (AMD EPYC).", "Together these used 7.9 vCPU-hours."]}}